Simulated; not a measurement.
{"formula": "Ti3AlC2", "space_group": "P6_3/mmc", "property": "the elastic constants, and the bulk, shear and Young's moduli", "method": {"name": "small strains, starting from the crystal as relaxed in LDA", "program": "our DFT code", "run_in": "LDA", "as_run": ["Our DFT code strained the relaxed crystal, in LDA."], "in_general": "The cell is strained slightly along each independent direction, its atoms are relaxed, and the elastic constants are read from the stresses, in the ground state's own method and magnetic order. The moduli are Hill's means for a dense polycrystal at 0 K. They say how a perfect crystal gives at first, and nothing of when it yields or breaks. Our DFT code, VASP or ABINIT gives the forces and stresses, and our own scripts fit the constants to them. Outside our DFT code they also relax the atoms, and they correct VASP's stress for its cutoff."}, "notes": ["Our DFT code strained the relaxed crystal, in LDA."], "values": {"bulk_modulus_in_GPa": 177, "shear_modulus_in_GPa": 139, "Young's_modulus_in_GPa": 330}, "structure": {"cell": {"a": 3.028, "c": 18.338}, "sites": [["Ti", "2a", 0, 0, 0], ["Ti", "4f", "1/3", "2/3", 0.127], ["Al", "2b", 0, 0, 0.25], ["C", "4f", "1/3", "2/3", 0.5693]], "relaxed_in": "LDA", "starting_structure": "a calculated one from the Materials Project"}, "notes_on_the_results": {"notes": ["Elastic constants in GPa (atoms relaxed under strains of about 2%, x along a and y in the plane of a and b): C₁₁ = 390, C₁₂ = 86.6, C₁₃ = 80.5, C₃₃ = 321, C₄₄ = 130.", "A polycrystal, by Hill's mean: bulk modulus 177 GPa, shear modulus 139 GPa, Young's modulus 330 GPa, Poisson's ratio 0.19."]}, "run_times": {"this_calculation": ["Our DFT code, LDA relaxation in a fixed cell for the elastic constants, 4 runs (12 atoms, 1,936 k-points): from 29 s (4 steps) to 2.0 min (5 steps) on 16 vCPUs (Intel Xeon), summing to 4.9 min."]}}